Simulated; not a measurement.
{"formula": "Pb5ZrTi4O15", "space_group": "Cmm2", "property": "point defect", "of": {"defect": "Nb on Zr's site"}, "method": {"name": "HSE06 supercell at one k-point, with the atoms held where r²SCAN left them after a search in PBEsol, and corrected for its size", "program": "VASP 6.6.1, with our DFT code for the band gap and the permittivities, and pydefect 0.10.1 for the correction"}, "notes": ["Charges from +1 to −1 were calculated, in a supercell of 100 atoms whose images lie 10.4 Å apart. There, at one mean-value k-point, away from Γ, VASP relaxed ten defect structures with PBEsol, and then, with r²SCAN, the best at each charge that the defect held. A relaxation stops, often at its first step in the second functional, once it is predicted to gain under 4 meV more in the first or 8 meV in the second, and that gain is counted. One that runs out of steps may have up to 50 meV left. The size correction (after Kumagai and Oba) uses a static permittivity of 19 to 84 by axis.", "Only the nearest neighbours are listed, so longer bonds may be left out.", "In such a compound of Pb and Ti, HSE06's gap may be too wide as well as too narrow, and the levels' depths err with it.", "The remaining notes are on the crystal's structure and ground state.", "The gap in r²SCAN is typically 20 to 30% too narrow, by our tests."], "caution": "Some of these results are doubtful; see the notes after them.", "values": {"host_band_gap_eV": 3.21, "stable_charges": [1, 0], "further_charges_may_be_stable": true, "transition_levels": [{"charges": "+1/0", "above_valence_band_eV": 2.99, "below_conduction_band_eV": 0.22}]}, "structure": {"cell": {"a": 5.526, "b": 27.645, "c": 4.381}, "sites": [["Pb", "2a", 0, 0, 0], ["Pb", "4e", 0, 0.2004, -0.0056], ["Pb", "4e", 0, 0.3974, 0.9962], ["Zr", "2b", 0, 0.5, 0.4433], ["Ti", "4e", 0, 0.1025, 0.4478], ["Ti", "4e", 0, 0.2991, 0.4461], ["O", "2b", 0, 0.5, 0.8924], ["O", "4c", 0.25, 0.25, 0.3507], ["O", "4e", 0, 0.103, 0.8459], ["O", "4e", 0, 0.2997, 0.8443], ["O", "8f", 0.2403, 0.0529, 0.3517], ["O", "8f", 0.2484, 0.3485, 0.3477]], "relaxed_in": "r²SCAN", "starting_structure": "a calculated one from the Materials Project"}, "ground_state": {"method": "r²SCAN", "program": "our DFT code", "energy_above_hull_meV_per_atom": 10, "magnetic_order": "none"}, "notes_on_the_results": {"notes": ["VASP then ran HSE06 on three of the defect's structures and on the perfect cell, with the atoms held. Those are the states that were stable in r²SCAN or might become so, with any other spin that lay lowest in PBEsol but that neither of the two could hold, and the hybrid hasn't tested any other charge. The valence-band top is the perfect cell's highest level, moved by r²SCAN's step from its k-point to the true top, and the gap of 3.2 eV is HSE06's by our DFT code. These values leave out spin–orbit coupling, which narrows the ground state's gap by 0.03 eV.", "As the Fermi level rises through the gap, the defect's charge goes from +1 to 0. (+1/0) lies 2.99 eV above the valence-band top and 0.22 eV below the conduction-band bottom. No negative state was found to be stable in the gap (but no starting structure put a second electron into the first one's distortion).", "Counting from the valence-band top, the study from r²SCAN's energies, in the same gap, has (+1/0) at 3.03 eV. That study's energy at a charge of 0 isn't plain r²SCAN's, whose self-interaction tends to spread a carrier. The trapped electron's energy is taken from its orbital, as calculated in the same structure without that carrier. Not all of that study's levels are settled.", "At a charge of +1, it has 5 O at 1.86 to 2.01 Å, where Zr had 5 O at 1.97 to 2.09 Å. At a charge of 0, with one unpaired electron and 57% of the atoms' spin on one Nb, it has 5 O at 1.87 to 2.04 Å, where Zr had 5 O at 1.97 to 2.09 Å.", "Where Nb has a partly filled d or f shell, its levels are less sure, since its structures and spins come from semilocal functionals, and a hybrid too can misplace such a shell. At a charge of −1 the extra electrons spread widely from each of the search's usual starting structures that settled in PBEsol, whose conduction band lies too low. So four distorted starting structures were relaxed again at a k-point where that band lies 0.21 eV higher. None gave a settled structure with those electrons localised in the gap. A DX centre isn't ruled out."], "on_the_method": {"known_error": "Twenty donors' levels were 0.13 eV from measured ones on average, but the eight deeper than 0.1 eV were 0.3 off and the worst 1.2."}}, "run_times": {"this_property": ["Our DFT code, r²SCAN single point (25 atoms, 30 k-points): 22 s on 4 vCPUs (AMD EPYC).", "Our DFT code, HSE06 single point with band energies (25 atoms, 30 k-points, bands at 4 k-points): 4.1 min on 16 vCPUs (AMD EPYC).", "Our DFT code, r²SCAN single point with band energies (25 atoms, 72 k-points, bands at 4 k-points): 44 s on 4 vCPUs (AMD EPYC).", "Our DFT code, r²SCAN DFPT Γ-point phonons, permittivity and Born charges with their ground state (25 atoms, 30 k-points, further k-points of its own for the field's response): 2.4 min on 16 vCPUs (AMD EPYC).", "Our DFT code, r²SCAN DFPT Γ-point phonons with their ground state (25 atoms, 100 k-points): 3.1 min on 16 vCPUs (AMD EPYC).", "pydefect, finite-size charge corrections, 17 runs: 2 to 7 s each on 4 vCPUs, summing to 56 s.", "Its runs, timed or not, include those on the perfect crystal, and the semilocal search for the defect's structures."]}}